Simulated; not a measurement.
{"formula": "Zr3Ru4Zn", "space_group": "P4/mmm", "property": "optical response and colour of a metal", "method": {"name": "r²SCAN", "program": "dft", "known_error": "In our tests on 21 metals, its reflectance near 633 nm missed the measured one by 4 percentage points in the median, but by 19 to 28 in copper, TiN and AuAl₂, and in an earlier test by 38 in VN."}, "notes": ["The spectrum is that of independent particles, without local fields or spin–orbit coupling. The free electrons' damping isn't calculated, but taken as 0.1 eV. The transitions between bands are smeared by 0.1 eV, and their lifetimes, which would smooth peaks and dips, are left out.", "A reflectance is a flat surface's at normal incidence, and the colour is that of its mirror reflection in daylight. They and ε are means over polarisations. The film is free-standing and has that mean ε, and the sunlight is AM1.5G. The sphere is far smaller than the wavelength, and a value for a range is a mean over photon energy. The dip is the lowest clear local minimum from 390 to 750 nm, and its place is only rough.", "The lowest plasmon is taken as the first energy at which ε₁ rises through zero with an ε₂ under 2, or under 5 if that zero is sharp. The strongest peak of energy loss can lie far higher. Over 8 eV ε₁ often grazes zero, so the plasmon can be many eV wide, and another zero could have counted. Its energy hasn't been tested against measurement."], "values": {"unscreened_plasma_energy_of_free_electrons_eV": 4.96, "least_unscreened_plasma_energy_over_polarisations_eV": 4.38, "polarisation_of_plasmon_and_onset": "across c", "lowest_plasmon_eV": 12.18, "interband_onset_eV": null, "reflectance_percent": {"450 nm": 51, "550 nm": 50, "633 nm": 52, "650 nm": 53}, "permittivity_at_633_nm": {"ε1": 7.6, "ε2": 23}, "dip_in_reflectance": {"wavelength_nm": 500, "reflectance_percent": 48}, "interband_ε2": {"0.5 eV": 40, "0.75 eV": 22, "1 eV": 17, "1.25 eV": 19, "1.5 eV": 21, "2 eV": 23, "3 eV": 21, "5 eV": 13}, "colour_CIELAB": {"L*": 76, "a*": 3, "b*": 0, "C*": 3}, "sunlight_absorbed_by_an_opaque_piece_percent": 45, "daylight_through_a_10_nm_film_percent": 21, "width_of_hyperbolic_range_eV": 0.0, "absorption_of_a_small_sphere_in_water_um2_per_um3": {"400 to 700 nm": 9.8, "700 to 1350 nm": 5.5}, "mean_interband_ε2_from_800_to_2500_nm": 22}, "structure": {"cell": {"a": 3.237, "c": 12.462}, "sites": [["Zr", "1a", 0, 0, 0], ["Zr", "2g", 0, 0, 0.2661], ["Ru", "2h", 0.5, 0.5, 0.1292], ["Ru", "2h", 0.5, 0.5, 0.388], ["Zn", "1b", 0, 0, 0.5]], "relaxed_in": "r²SCAN", "starting_structure": "a calculated one from the Alexandria database"}, "ground_state": {"method": "r²SCAN", "program": "dft", "energy_above_hull_meV_per_atom": 22, "magnetic_order": "none"}, "notes_on_the_results": {"notes": ["The free electrons' plasma energy is 4.96 eV (5.2 across c and 4.4 along c). The plasmon is given for light polarised across c, where the crystal conducts best. That polarisation's ε₁ first rises through zero at 1.04 eV, but with an ε₂ of 17 that is too damped to count as a plasmon. The lowest zero that is sharp, or has little loss, is the plasmon at 12.18 eV.", "Up to 8 eV, the mean ε₂ of the transitions between bands has a local peak of 23 at 1.9 eV. For light polarised across c, the ε₂ of the transitions between bands is already over 1 at 0.3 eV, the lowest energy that is looked at, so no onset is given. A clear window, in which it stays under 1 just above the plasmon, is looked for only where the plasmon lies under 5 eV.", "The absorption of a small sphere of it in water has no strong, clear peak between 0.5 and 5 eV, but rises to 41 μm² per μm³ by 5 eV. The sphere's plasmon needs ε₁ near −3.5 and a small ε₂.", "From 3.71 eV to 3.99 eV, ε₁ is negative for one polarisation and positive for another, and that is the widest of several such stretches. But to count as hyperbolic it has to be larger in size than ε₂ in both, and no such range is 0.05 eV wide. Within that stretch it comes nearest at 3.84 eV, where ε is −2.1 + 21i across c and 2.0 + 20i along c.", "The remaining notes are on the crystal's structure and ground state.", "Another structure of this formula, one built by analogy with a form of Zr₃Ru₄In, in space group R-3m, lies 20 meV per atom below the crystal."]}, "run_times": {"this_property": ["r²SCAN single point with independent-particle optics (8 atoms, 484 k-points, 242-point k-mesh for the optics, 132 bands, k·p interpolation between the k-points): 1.9 min on 4 vCPUs (Intel Xeon)."]}}